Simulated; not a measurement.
{"conductor": "CuAl2 (θ phase)", "boundary": "(112)[1-10] symmetric tilt boundary", "disorientation_deg": 59, "guest": "W in place of Al", "series": ["The resistance that guests add to the (112)[1-10] symmetric tilt boundary of CuAl2 (θ phase)", "The resistance that W adds to conductors' grain boundaries"], "method": "Landauer transmission at zero bias between two semi-infinite perfect crystals, from plane-wave PAW DFT in our DFT code, in r²SCAN, PBEsol and LAK (the meta-GGA of Lebeda, Aschebrock and Kümmel), all on one structure. The junction's potential comes from a slab of 275 atoms, with about 15 Å or more of each crystal, k-points that span 38 Å or more, a Gaussian smearing of 0.1 eV and no search for lower electronic states. Each crystal's potential comes from a bulk run of its own. The plane waves fade out smoothly around 450 eV in r²SCAN, 360 eV in PBEsol and 570 eV in LAK. The conductance per area, G, is averaged over the electrons' energies at 300 K, with the atoms at rest, and is summed over 402 inequivalent k-points in r²SCAN, which the program refined. With G₁ and G₂ the perfect crystals' ballistic conductances, the specific resistance is 1/G − (1/G₁ + 1/G₂)/2, a formula that takes the arriving electrons' directions to be randomised. 1 fΩ m² is 10⁻¹⁵ Ω m². Those sizes and methods are of the cell with 1.21 guests per nm². The clean boundary has the same cutoffs, in its own repeat.", "structure_found_by": "The clean boundary is flat, ordered and at 0 K. 14,672 trials on interatomic potentials, ranked by the learned potential PET-MAD, proposed its forms, at the crystal's own composition. r²SCAN relaxed the best in a periodic bicrystal, whose boundaries are about 12 Å apart, and this is the lowest that ended soundly, or the simplest that ties with it. It was then set between two perfect crystals at r²SCAN's lattice, which were held at the offset of that bicrystal's grains, and r²SCAN relaxed the 18 Å between them again, in a slab with about 7 Å or more of each. At 1.21 guests per nm², a learned potential proposed the guest's sites, r²SCAN relaxed 8 of them, and the lowest sound one was taken. Every cell was relaxed as a bicrystal with guests at one of its two boundaries, whose grains could part and slide, and then between perfect crystals as the clean one was. The guests are an ordered array, and not a random one. The dilute guest had no moment over 0.1 μB, so no cell has spin.", "tests": "On 15 ordered grain boundaries in 11 conductors, 25 Å of each crystal in the slab changed the resistance by at most 0.5%. Relaxing a region about 10 Å thicker around each of those boundaries changed its resistance by at most 2%. As a second code, SIESTA with TBtrans repeated 200 of our smaller ordered boundaries in PBEsol, on the same structures and by the same formula. Of those, 95 had a guest, and 183 were drawn at random. It gave no result on 2 more. Our DFT code's whole resistance differed from SIESTA's by a median 1.3%, and by at most 20%. In seven null tests, in which the guest was the host's own atom in a shaken supercell, the resistance came within 1.5% of the clean boundary's, and our margin for a real change is twice that. Without the refined run, what the guests add in the main method moved by a median 0.2% of the clean boundary's resistance, and by at most 3%, in 51 cells of 19 cases. A null test at copper's coherent twin was then 3.6% off, so without that run the margin is 7% at a boundary that reflects under a tenth.", "lab_check": "We found no usable measurement of what a known amount of an impurity adds to a boundary's resistance. On elemental metals' clean boundaries this method missed its lab check, as in earlier studies, since real polycrystals resisted up to several times as much.", "doubts": ["Some of these results are doubtful; see the notes after them."], "the_dilute_site": {"about": "In r²SCAN, PBEsol and RPBE, on r²SCAN's structures, scaled to each method's lattice, at a fixed length and at 0 K. A negative energy favours the boundary over the guest's lowest such site in the bulk. In 20 tests, twice the area moved such an energy by about 0.04 eV on average (3 to 6% of the mean size), and by 0.2 eV at most. The lab check above isn't of these energies.", "sort": "in place of Al", "distance_from_the_boundary's_plane_A": 0.78, "segregation_energy_eV": {"r²SCAN": -0.65, "PBEsol": -0.65, "RPBE": -0.61}}, "by_coverage": [{"guests_per_nm2": 1.21, "guests'_spacing_along_their_rows_and_between_those_A": [9.8, 8.5], "doubts": ["Some of these results are doubtful; see the notes after them."], "results": {"r²SCAN": {"specific_resistance_fOhm_m2": 0.901, "conductance_per_fOhm_m2": 0.5243, "perfect_crystal's_ballistic_conductance_per_fOhm_m2": 0.994, "percent_of_channels_reflected": 47.3, "program's_estimate_of_the_k_sum's_error_in_the_conductance_percent": 1.0}, "PBEsol": {"specific_resistance_fOhm_m2": 0.816, "conductance_per_fOhm_m2": 0.559, "perfect_crystal's_ballistic_conductance_per_fOhm_m2": 1.03, "percent_of_channels_reflected": 45.6, "program's_estimate_of_the_k_sum's_error_in_the_conductance_percent": 0.8}, "LAK": {"specific_resistance_fOhm_m2": 0.935, "conductance_per_fOhm_m2": 0.5097, "perfect_crystal's_ballistic_conductance_per_fOhm_m2": 0.974, "percent_of_channels_reflected": 47.7, "program's_estimate_of_the_k_sum's_error_in_the_conductance_percent": 0.9}}, "clean_boundary's_specific_resistance_fOhm_m2": {"r²SCAN": 0.588, "PBEsol": 0.516, "LAK": 0.612}, "added_resistance_fOhm_m2": {"r²SCAN": 0.313, "PBEsol": 0.3, "LAK": 0.323}, "added_as_percent_of_the_clean": {"r²SCAN": 53, "PBEsol": 58, "LAK": 53}, "agreement": "All 3 methods with a value have it raise the resistance, by 53% to 58%.", "in_r²SCAN": {"guest's_neighbours_within_1.25_times_its_shortest_bonds_A": {"Al": [2.69, 2.71, 2.74, 2.74, 2.82, 2.84, 2.95, 3.08, 3.16, 3.18, 3.36], "Cu": [2.76, 2.76, 2.89, 2.92, 3.09]}, "widening_over_the_clean_boundary_A": -0.05, "grains'_slide_from_the_start_A": 0.08, "largest_change_in_a_distance_under_3.5_A_from_the_start_A": 0.04, "guest's_Bader_charge_e": "left out, as the program doubted its basins"}, "notes_on_the_results": {"doubts": ["In r²SCAN and PBEsol and LAK this cell or the clean one lacks the second, refined self-consistent run, so their difference is less sure.", "In the transmission's longer slab r²SCAN leaves a force of 0.12 eV/Å on a relaxed atom."]}}], "the_boundary": {"about": "In r²SCAN, for the clean boundary in the periodic bicrystal. A bond joins unlike atoms within 3.2 Å. An atom is disturbed if its neighbours lie, as a root mean square, over a tenth of the shortest bond from their places in either grain. So small an energy is sensitive to the k-points. ", "lattice_constants_A": [6.001, 6.001, 4.8], "energy_J_m2": 0.232, "excess_volume_A3_per_A2": 0.06, "repeat's_area_A2": 82.8, "the_boundary's_plane_is": "no mirror or glide plane", "disturbed_atoms_per_nm2": 41.1, "net_bonds_missing_per_nm2": -7.3, "shortest_distances_A": {"bicrystal": {"Al–Al": 2.61, "Al–Cu": 2.39, "Cu–Cu": 2.39}, "bulk": {"Al–Al": 2.7, "Al–Cu": 2.56, "Cu–Cu": 2.4}}}, "structure_at_1.21_guests_per_nm2": {"guest's_place_among_the_atoms_between_counted_from_0": 55, "repeat_in_the_plane_A": [[8.4873, 4.8752, 0.0], [0.0, 9.7504, 0.0]], "lower_crystal": {"fills_the_heights_below_A": 3.459, "vectors_A": [[0.0, 4.8752, 0.0], [-8.4873, 0.0, 0.0], [4.2436, -1.1814, 2.089]], "atoms_A": [["Cu", 3.227, -0.041, 5.881], ["Cu", 3.227, -1.223, 7.97], ["Al", 1.105, 3.573, 6.546], ["Al", 5.349, 0.039, 7.305], ["Al", 3.997, 2.396, 5.881], ["Al", 2.456, 1.215, 7.97]]}, "atoms_between_A": [["Cu", 3.232, 6.011, 3.79], ["Al", 2.462, 8.45, 3.786], ["Cu", 3.223, 10.894, 3.788], ["Al", 2.461, 3.579, 3.789], ["Cu", 7.477, 6.024, 3.778], ["Al", 8.244, 8.463, 3.773], ["Cu", 7.47, 10.899, 3.778], ["Al", 8.241, 13.335, 3.778], ["Al", 5.342, 9.639, 4.443], ["Al", 5.355, 4.759, 4.453], ["Al", 1.108, 1.241, 5.22], ["Al", 1.115, 6.109, 5.202], ["Cu", 7.477, 4.859, 5.865], ["Al", 6.712, 7.29, 5.859], ["Cu", 7.465, 9.739, 5.855], ["Al", 6.698, 12.178, 5.869], ["Cu", 3.223, 9.711, 5.88], ["Al", 3.987, 2.393, 5.893], ["Cu", 3.237, 4.831, 5.888], ["Al", 4.004, 7.273, 5.878], ["Al", 1.108, 8.461, 6.517], ["Al", 1.106, 3.602, 6.528], ["Al", 5.348, 4.931, 7.288], ["Al", 5.341, 9.816, 7.287], ["Al", 8.305, 11.056, 7.893], ["Cu", 7.483, 8.567, 7.926], ["Al", 8.29, 6.169, 7.939], ["Cu", 7.482, 13.419, 7.958], ["Al", 2.472, 6.101, 7.972], ["Cu", 3.234, 8.508, 7.982], ["Al", 2.458, 10.976, 7.983], ["Cu", 3.211, 3.653, 7.997], ["Al", 5.344, 7.267, 8.598], ["Al", 5.341, 12.168, 8.631], ["Al", 1.117, 8.709, 9.326], ["Al", 1.087, 3.825, 9.386], ["Al", 6.751, 5.017, 9.852], ["Al", 6.817, 9.973, 9.851], ["Al", 4.005, 9.763, 9.956], ["Cu", 7.404, 7.418, 10.091], ["Al", 3.859, 4.85, 10.087], ["Cu", 3.171, 7.302, 10.129], ["Cu", 3.208, 2.408, 10.133], ["Cu", 7.417, 12.355, 10.222], ["Al", 0.991, 6.194, 10.922], ["Al", 1.095, 1.499, 11.093], ["Al", 5.271, 11.684, 11.41], ["Al", 5.4, 6.648, 11.426], ["Cu", 5.785, 9.115, 11.806], ["Al", 0.224, 8.795, 11.89], ["Al", 8.294, 8.804, 11.893], ["Cu", 6.333, 4.229, 12.136], ["Cu", 3.123, 6.047, 12.286], ["Al", 3.297, 8.498, 12.295], ["Al", 3.056, 3.41, 12.361], ["W", 7.451, 11.208, 12.908], ["Al", 7.444, 6.244, 13.319], ["Cu", 1.036, 2.628, 13.617], ["Cu", 1.32, 7.569, 13.629], ["Al", 1.383, 5.113, 13.675], ["Cu", 5.152, 12.498, 13.717], ["Cu", 5.299, 7.552, 13.716], ["Al", 4.73, 10.098, 13.823], ["Al", 1.9, 10.098, 13.844], ["Al", 4.669, 5.148, 13.903], ["Al", 7.369, 8.965, 14.433], ["Al", 7.456, 13.477, 14.444], ["Al", 3.14, 2.626, 15.146], ["Al", 3.241, 7.463, 15.189], ["Al", 0.325, 6.375, 15.756], ["Cu", 1.059, 3.878, 15.81], ["Al", 6.121, 11.258, 15.794], ["Cu", 1.115, 8.761, 15.82], ["Al", 0.299, 1.451, 15.842], ["Cu", 5.31, 8.765, 15.859], ["Cu", 5.302, 3.876, 15.897], ["Al", 6.095, 6.356, 15.896], ["Al", 3.206, 10.045, 16.517], ["Al", 3.183, 5.153, 16.524], ["Al", 7.441, 8.68, 17.254], ["Al", 7.456, 13.583, 17.256], ["Cu", 1.057, 5.081, 17.9], ["Al", 1.821, 2.636, 17.894], ["Cu", 1.078, 9.943, 17.924], ["Al", 1.849, 7.51, 17.911], ["Al", 4.551, 7.515, 17.925], ["Cu", 5.331, 9.968, 17.918], ["Al", 4.521, 2.636, 17.938], ["Cu", 5.315, 5.069, 17.954], ["Al", 7.442, 11.221, 18.571], ["Al", 7.44, 6.339, 18.583], ["Al", 3.183, 4.991, 19.347], ["Al", 3.198, 9.871, 19.349], ["Cu", 5.319, 6.255, 20.008], ["Al", 6.09, 3.81, 20.018], ["Cu", 5.321, 11.126, 20.0], ["Al", 6.099, 8.689, 20.014], ["Cu", 1.072, 6.25, 19.994], ["Al", 0.301, 3.814, 20.007], ["Cu", 1.069, 1.378, 19.999], ["Al", 0.302, 8.683, 20.003], ["Al", 3.195, 2.618, 20.69], ["Al", 3.193, 7.497, 20.69]], "upper_crystal": {"fills_the_heights_above_A": 21.044, "vectors_A": [[0.0, -4.8752, 0.0], [8.4873, 0.0, 0.0], [-4.2436, 1.1814, 2.089]], "atoms_A": [["Cu", 5.318, 5.058, 17.911], ["Cu", 5.318, 6.239, 20.0], ["Al", 7.44, 1.444, 18.576], ["Al", 3.197, 4.978, 19.334], ["Al", 4.548, 2.62, 17.911], ["Al", 6.089, 3.801, 20.0]]}}, "notes_on_the_results": {"doubts": ["Its disturbed atoms lie in separate layers, or spread over more than 9 Å, so it may include a fault beside the named boundary, and its values are those of the whole.", "Few or none of the search's random starts led straight to this form, so a lower one may well exist."]}, "run_times": ["r²SCAN relaxation between two leads, in our DFT code (179 atoms): 13 s on one H200.", "r²SCAN relaxation of a bicrystal and its third vector, in our DFT code, 2 runs (138 atoms): 86 to 128 s each on 32 vCPUs (Intel Xeon).", "r²SCAN relaxation between two leads, in our DFT code (179 atoms): 236 s on 32 vCPUs (Intel Xeon).", "r²SCAN transmission in our DFT code, 2 runs (275 atoms): 5,259 to 11,443 s each on 32 vCPUs (Intel Xeon).", "PBEsol transmission in our DFT code (275 atoms): 2,766 s on 32 vCPUs (AMD EPYC).", "LAK transmission in our DFT code (275 atoms): 14,218 s on 32 vCPUs (AMD EPYC).", "PBEsol transmission in our DFT code (275 atoms): 301 s on one H100.", "LAK transmission in our DFT code (275 atoms): 427 s on one H100."]}